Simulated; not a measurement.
{"formula": "ScWN3", "space_group": "R3c", "property": "point defect", "of": {"defect": "Mn on Sc's site"}, "method": {"name": "DD-RSH-CAM supercell at one k-point, with the atoms held where r²SCAN left them after a search in PBEsol, and corrected for its size", "program": "VASP 6.6.1, with our DFT code for the band gap and the permittivities, and pydefect 0.10.1 for the correction", "known_error": "Only four levels of V to Ni in semiconductors were checked, which were 0.5 eV from measured ones on average and up to 1.2."}, "notes": ["Charges from +5 to −2 were calculated, in a supercell of 80 atoms whose images lie 10.6 Å apart. There, at one mean-value k-point, away from Γ, VASP relaxed 47 defect structures with PBEsol, and then, with r²SCAN, the best at each charge that the defect held. A relaxation stops, often at its first step in the second functional, once it is predicted to gain under 4 meV more in the first or 8 meV in the second, and that gain is counted. One that runs out of steps may have up to 50 meV left. The size correction (after Kumagai and Oba) uses a static permittivity of 23 to 90 by axis.", "Only the nearest neighbours are listed, so longer bonds may be left out.", "The remaining notes are on the crystal's structure and ground state.", "The gap in r²SCAN is typically 20 to 30% too narrow, by our tests.", "With spin–orbit coupling a gap in r²SCAN is usually too narrow, so it needn't be nearer the real one than the gap without."], "caution": "Some of these results are doubtful; see the notes after them.", "values": {"host_band_gap_eV": 2.39, "stable_charges": null, "transition_levels": [{"charges": "+5/+2", "above_valence_band_eV": null, "below_conduction_band_eV": null}, {"charges": "+2/+1", "above_valence_band_eV": null, "below_conduction_band_eV": null}, {"charges": "+1/0", "above_valence_band_eV": null, "below_conduction_band_eV": null}, {"charges": "0/-1", "above_valence_band_eV": null, "below_conduction_band_eV": null}]}, "structure": {"cell": {"a": 5.318, "c": 14.16}, "sites": [["Sc", "6a", 0, 0, 0], ["W", "6a", 0, 0, 0.2207], ["N", "18b", 0.0545, 0.3402, 0.2782]], "relaxed_in": "r²SCAN", "starting_structure": "a calculated one from the Alexandria database"}, "ground_state": {"method": "r²SCAN", "program": "our DFT code", "energy_above_hull_meV_per_atom": 49, "magnetic_order": "none"}, "notes_on_the_results": {"notes": ["VASP then ran DD-RSH-CAM on eight of the defect's structures and on the perfect cell, with the atoms held. Those are the states that were stable in r²SCAN or might become so, with any other spin that lay lowest in PBEsol but that neither of the two could hold, and the hybrid hasn't tested any other charge. The valence-band top is the perfect cell's highest level, moved by r²SCAN's step from its k-point to the true top, and the gap of 2.4 eV is DD-RSH-CAM's by our DFT code. These values leave out spin–orbit coupling, which narrows the ground state's gap by 0.11 eV. DD-RSH-CAM's share of exact exchange falls from 100% at short range to 9% at long range, which is the inverse of the crystal's electronic permittivity, and is half way between at 0.3 Å. Where a band edge is made of d levels whose shell isn't full, DD-RSH-CAM's gap can be far too wide: by 1 to 3 eV in the monoxides from MnO to NiO (Liu et al., 2020, J. Phys.: Condens. Matter 32, 015502). In our tests it is 0.7 eV too wide in TiO₂, whose shell is empty, and in LiCoO₂, whose cobalt has no moment, it is 6.5 eV where HSE06 gives 4.2.", "The study in r²SCAN has these doubts. The closed shell at a charge of +4 came out unstable beside a stable open one, from whose structure it wasn't started. So a lower form or spin of it may have been missed, and its energy and levels aren't settled. The hybrid ran only on its structures, so a level beside a charge of +4 isn't settled here either.", "As the Fermi level rises through the gap, the defect's charge seems to go from +5 to +2, then +1, then 0, then −1. (+5/+2) isn't settled: at a charge of +4, a further electron may well be held like the one before it, but this method can't show by how much. Whatever that state's energy, the charges +5 and +3 cross 0.82 eV above the valence-band top and 1.57 eV below the conduction-band bottom. The charge of +2 may not be stable at all, since the state at a charge of +4 may lie lower. (+2/+1) isn't settled, and came out 0.55 eV above the valence-band top and 1.83 eV below the conduction-band bottom. (+1/0) isn't settled, and came out 0.94 eV above the valence-band top and 1.44 eV below the conduction-band bottom. (0/−1) isn't settled, and came out 0.97 eV above the valence-band top and 1.42 eV below the conduction-band bottom.", "Counting from the valence-band top, the study from r²SCAN's energies, in HSE06's gap of 2.4 eV, has (+5/+1) at 0.66 eV; (+1/−1) at 1.66 eV. That puts (+5/+1) 1.78 eV and (+1/−1) 0.78 eV below HSE06's conduction-band bottom. Not all of that study's levels are settled.", "At a charge of +5, with one unpaired electron and 43% of the atoms' spin on one Mn, it has 6 N at 1.74 to 2.22 Å, where Sc had 6 N at 2.19 to 2.27 Å. At a charge of +2, with two unpaired electrons and 65% of the atoms' spin on one Mn, it has 6 N at 1.89 to 2.19 Å, where Sc had 6 N at 2.19 to 2.27 Å. At a charge of +1, with three unpaired electrons and 76% of the atoms' spin on one Mn, it has 6 N at 1.98 to 2.15 Å, where Sc had 6 N at 2.19 to 2.27 Å. At a charge of 0, with four unpaired electrons and 84% of the atoms' spin on one Mn, it has 6 N at 2.01 to 2.23 Å, where Sc had 6 N at 2.19 to 2.27 Å. At a charge of −1, with five unpaired electrons and 88% of the atoms' spin on one Mn, it has 6 N at 2.18 to 2.25 Å, where Sc had 6 N at 2.19 to 2.27 Å.", "In DD-RSH-CAM some of the charge is in a band at a charge of −2, so that state is left out.", "At a charge of +5, DD-RSH-CAM leaves a force of 2.8 eV/Å, net of any in the perfect cell, on an atom, so that state might gain up to some tenths of an eV by relaxing.", "Where Mn has a partly filled d or f shell, its levels are less sure, since its structures and spins come from semilocal functionals, and a hybrid too can misplace such a shell. At a charge of +5 and +2 the host's own atoms have taken moments in the hybrid, which the runs without spin lack. That can make it far too stable, so these levels and energies can't be trusted. At a charge of +5 the correction for the cell's size is −0.2 eV. It takes the charge as a point, and hasn't been tested here at so high a charge, so what rests on that state is less sure than usual.", "These further numbers aren't settled. By DD-RSH-CAM's own states, at +5, +4, +3, +2, +1, 0, −1 and −2, (+5/+2) lies 0.54 eV above the valence-band top, and (+5/+4) lies 1.77 eV inside the conduction band."]}, "run_times": {"this_property": ["Our DFT code, r²SCAN DFPT permittivity and Born charges with their ground state (10 atoms, 5×5×5 k-mesh, further k-points of its own for the field's response): 36 s on 4 vCPUs (AMD EPYC 7R13).", "Our DFT code, RPA@r²SCAN dielectric matrix at one q-point with its ground state (10 atoms, 4 k-points, 1,038 empty bands, 150 eV screening cutoff): 18 s on 16 vCPUs (AMD EPYC).", "Our DFT code, DD-RSH-CAM single point (10 atoms, 108 k-points): 26 s on 16 vCPUs (AMD EPYC).", "Our DFT code, DD-RSH-CAM's screened stand-in single point with band energies (10 atoms, 108 k-points, bands at 4 k-points): 56 s on 16 vCPUs (AMD EPYC).", "Our DFT code, r²SCAN single point (10 atoms, 108 k-points): 9 s on 4 vCPUs (AMD EPYC).", "Our DFT code, HSE06 single point with band energies (10 atoms, 108 k-points, bands at 4 k-points): 41 s on 16 vCPUs (AMD EPYC).", "Our DFT code, r²SCAN single point with band energies (10 atoms, 196 k-points, bands at 4 k-points): 10 s on 4 vCPUs (AMD EPYC).", "Our DFT code, r²SCAN DFPT Γ-point phonons, permittivity and Born charges with their ground state (10 atoms, 5×5×5 k-mesh, further k-points of its own for the field's response): 23 s on 16 vCPUs (AMD EPYC).", "pydefect, finite-size charge corrections, 55 runs: 2 to 3 s each on 4 vCPUs, summing to 2.0 min.", "Its runs, timed or not, include those on the perfect crystal, and the semilocal search for the defect's structures."]}}